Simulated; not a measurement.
{"material": "amorphous SiO₂/largely crystalline HfO₂ with an oxide layer of 75% Gd and 25% Be", "family": "dipole layers between amorphous silica and largely crystalline hafnia", "design": {"dopant": "Be", "codopant": "Gd", "share": 75}, "added_cations_1e14_per_cm2": {"Be": 1.81, "Gd": 5.44}, "method": "Learned potentials made this structure. NEP89 quenched the two films, and PET-MAD relaxed them, and then, with every mass set to 25 u, melted the middle of the stack at 5000 K, held it at 3200 K for 4.5 ps, cooled it to 1400 K in 9 ps and then to 100 K, and relaxed it. r²SCAN in VASP at 420 eV (PAW, Γ point, dipole correction) then relaxed it for up to 12 steps, towards 0.12 eV/Å. Atoms tagged 0 stayed where the potentials put them, and those tagged 2 moved as one body. A threshold shift is the vacuum step of a blank, which is the same stack with a layer of HfO₂, less this stack's. The learned potential is poor for open 4f shells, so it melted Y in place of Gd, and only the DFT relaxation tells the two apart. There Gd is trivalent, with its 4f electrons held in the core, so their levels are left out of the gap. Our DFT code has no PAW file of Eu, Gd or Yb with 4f in the core, so VASP calculated these cells. The undoped ones are our DFT code's.", "check_against_measurements": "This method missed its check: for six elements, differences between mean shifts were 0.32 V off, where 0.25 was allowed and predicting no change gives 0.44. That supports a large change's direction, and not its size. The other quantities are unchecked. No measured shift was compared for Be. Measured with Gd alone, in other stacks: about −0.35 V from a cap of unknown dose, though +0.11 V without the gate's silicon overlayer (Caraveo-Frescas et al., Applied Physics Letters, 2012).", "limits": "There is no silicon channel, gate metal or fixed charge, and the layer was put at the interface by hand. The potentials have no explicit long-range electrostatics. PET-MAD's energies favour large dipoles more than r²SCAN's do, so it probably exaggerates differences between layers. The slab's free faces can set its gap. The melt's height is fixed by an assumed volume for each oxide, which the added thickness mostly repeats.", "note": "This is one small glass. Its step scatters from glass to glass by 0.6 to 1.2 V, depending on the layer, so only the mean of many is a prediction. A state's shares are of its weight inside VASP's PAW spheres, and another division would give other shares.", "zero_of_the_shifts": "The blank only adds HfO₂ to HfO₂, which should shift nothing, yet its vacuum step lies 0.26 ± 0.05 V from that of the stack with no layer, for an unknown cause. So the zero of these shifts is unsure by about that much, and those from the blank were mostly more negative than the measured ones.", "threshold_shift_of_all_cells_V": {"mean": -0.339, "standard_error": 0.062, "cells": 125, "mean_from_the_stack_with_no_layer": -0.072}, "r2SCAN": {"vacuum_step_hafnia_less_silica_eV": -0.692, "slab_gap_eV": 4.287, "highest_filled_state_shares": {"Si": 0.0, "O": 0.89, "Hf": 0.03, "Gd": 0.07, "Be": 0.01}, "lowest_empty_state_shares": {"Si": 0.0, "O": 0.15, "Hf": 0.85, "Gd": 0.0, "Be": 0.0}, "threshold_shift_V": -1.401, "largest_force_left_eV_per_angstrom": 0.393, "dopants": {"Be": {"effective_coordination_number": 3.02, "oxygen_bond_angstrom": 1.57, "share_of_its_oxygens_on_Si": 0.5, "share_of_its_oxygens_on_Hf": 0.33}, "Gd": {"effective_coordination_number": 5.4, "oxygen_bond_angstrom": 2.293, "share_of_its_oxygens_on_Si": 0.25, "share_of_its_oxygens_on_Hf": 0.67}}, "Si_O_Si_bridges": 45, "oxygens_on_one_Si": 6, "O_O_bonds": 0}, "structure_from_the_learned_potentials": {"cell_angstrom": [10.5, 10.5, 29.0], "elements": "Si O Si Si Si O O O O Si O O Si O O O O O Si O O Si O O Si Si O Si O Si O O O O Si O O Si O Si O O O Si Si O Si Si Si O Si O O O Si O O O O O O O O Si O O O O O Si O O O Hf Hf Hf Hf Hf Hf O Hf O Hf O O O O O Hf Hf O O O O Hf O O O Hf O O O O O Hf O O O O Hf Hf Hf Hf O O O O O O O O Hf O Hf O O O Hf O O O O Hf O O O O Hf O Hf O O Hf O O O O Gd Gd O Be O Gd O Gd Be O O O Gd O O Gd", "tags": "1111011000111011111000110010011000100100011110010011110001100100001101111212212111112121222112222111121212112122121122111121122111221122222212221111111111111111111", "positions_angstrom": [[9.203, 8.522, 11.924], [8.935, 10.107, 12.005], [6.436, 7.566, 11.927], [2.253, 7.255, 9.599], [8.864, 7.868, 6.427], [10.091, 2.001, 11.951], [1.676, 5.861, 10.308], [5.533, 2.681, 6.765], [7.373, 4.471, 6.125], [2.384, 2.802, 8.98], [2.956, 9.3, 13.041], [9.274, 3.91, 10.408], [5.032, 4.798, 11.772], [10.433, 10.126, 8.655], [4.253, 9.982, 10.601], [8.727, 1.175, 9.877], [9.22, 8.075, 10.348], [3.264, 1.72, 9.778], [7.987, 7.451, 9.491], [9.747, 3.645, 5.476], [7.304, 3.575, 8.569], [9.928, 2.061, 5.856], [5.856, 6.09, 12.359], [2.673, 7.594, 15.323], [4.35, 5.27, 8.885], [6.373, 3.944, 7.275], [2.182, 8.294, 10.791], [0.784, 9.171, 7.643], [3.167, 4.187, 8.765], [1.953, 5.432, 11.863], [0.86, 4.238, 12.168], [6.188, 0.344, 5.746], [8.029, 0.079, 7.591], [1.421, 7.861, 8.329], [0.098, 3.289, 11.089], [2.064, 2.247, 7.517], [4.922, 0.519, 8.098], [5.918, 1.862, 11.967], [10.311, 8.581, 6.506], [8.949, 4.845, 6.257], [3.718, 6.763, 8.964], [3.942, 9.95, 15.36], [0.046, 8.215, 12.712], [8.53, 4.495, 9.115], [4.56, 0.776, 9.658], [1.906, 10.106, 6.96], [2.13, 1.106, 6.384], [8.8, 1.106, 11.498], [5.07, 1.144, 6.598], [5.334, 5.141, 7.616], [4.328, 9.806, 12.226], [5.444, 8.668, 12.581], [5.764, 1.595, 10.373], [7.912, 5.864, 9.658], [7.746, 10.481, 5.985], [3.649, 1.097, 5.8], [9.071, 6.394, 5.752], [5.224, 4.877, 10.183], [5.563, 3.393, 12.371], [9.815, 1.931, 7.485], [0.899, 1.515, 5.385], [4.967, 0.754, 12.737], [9.45, 4.824, 7.814], [9.256, 0.728, 8.424], [8.181, 7.773, 7.912], [7.981, 8.925, 5.546], [3.454, 4.838, 12.118], [7.499, 1.693, 12.266], [8.751, 1.072, 5.268], [2.724, 9.134, 14.761], [6.625, 7.885, 10.322], [1.053, 2.934, 9.857], [1.925, 6.344, 20.088], [7.102, 9.153, 23.302], [5.342, 7.564, 18.188], [8.852, 6.569, 22.204], [5.349, 1.317, 22.201], [3.642, 4.89, 19.487], [5.35, 6.567, 22.205], [6.15, 1.607, 15.942], [7.19, 5.063, 19.545], [8.892, 1.152, 20.084], [8.889, 2.522, 18.306], [3.525, 6.354, 18.012], [1.849, 10.448, 23.672], [8.954, 6.37, 20.02], [0.105, 5.16, 21.724], [1.925, 3.819, 19.622], [0.101, 9.156, 23.303], [1.85, 6.567, 22.208], [0.097, 10.41, 21.719], [1.798, 1.144, 19.965], [7.054, 1.622, 18.337], [3.598, 10.405, 21.717], [0.101, 3.904, 23.305], [7.102, 2.43, 21.913], [1.848, 2.754, 23.729], [5.352, 6.407, 19.991], [9.142, 7.618, 18.213], [5.302, 0.706, 20.157], [3.722, 8.832, 18.446], [8.852, 8.005, 23.73], [5.566, 7.371, 16.229], [5.35, 10.446, 23.674], [7.133, 0.069, 19.565], [0.102, 7.686, 21.913], [1.536, 5.189, 15.425], [8.767, 9.209, 19.424], [8.848, 10.446, 23.678], [3.486, 10.497, 19.582], [8.852, 1.318, 22.203], [3.601, 9.154, 23.302], [0.073, 10.268, 19.617], [1.85, 8.007, 23.732], [1.765, 9.109, 20.003], [7.244, 6.608, 18.165], [7.102, 10.404, 21.718], [3.6, 7.68, 21.916], [10.48, 1.114, 18.131], [8.885, 3.873, 19.829], [1.802, 6.637, 12.894], [5.539, 2.999, 17.299], [0.1, 2.438, 21.91], [1.952, 2.374, 17.977], [8.931, 2.211, 16.185], [7.102, 7.68, 21.914], [8.848, 5.196, 23.675], [1.934, 7.74, 18.592], [9.232, 5.283, 14.89], [1.336, 1.949, 16.117], [5.351, 2.754, 23.727], [3.597, 5.153, 21.722], [0.179, 4.959, 19.565], [8.102, 10.402, 15.566], [7.098, 5.154, 21.719], [3.6, 2.431, 21.914], [5.348, 5.195, 23.677], [3.599, 3.902, 23.305], [8.852, 2.755, 23.731], [1.848, 1.319, 22.199], [5.434, 3.907, 19.31], [5.351, 8.005, 23.728], [7.101, 3.902, 23.303], [1.85, 5.197, 23.684], [0.311, 6.442, 18.15], [0.069, 3.754, 17.831], [7.914, 7.739, 12.607], [3.582, 5.632, 15.879], [10.288, 0.17, 16.097], [3.489, 3.783, 17.545], [7.691, 1.37, 15.785], [6.315, 9.342, 18.142], [5.981, 9.827, 15.91], [8.949, 7.556, 16.268], [0.343, 6.948, 14.774], [1.62, 8.093, 12.203], [1.148, 9.497, 14.953], [7.463, 4.074, 17.661], [0.347, 8.99, 17.884], [7.415, 5.787, 15.976], [5.515, 4.485, 15.942], [3.631, 1.253, 18.046], [0.054, 3.675, 15.503]]}, "structure_after_r2SCAN": {"cell_angstrom": [10.5, 10.5, 29.0], "elements": "Si O Si Si Si O O O O Si O O Si O O O O O Si O O Si O O Si Si O Si O Si O O O O Si O O Si O Si O O O Si Si O Si Si Si O Si O O O Si O O O O O O O O Si O O O O O Si O O O Hf Hf Hf Hf Hf Hf O Hf O Hf O O O O O Hf Hf O O O O Hf O O O Hf O O O O O Hf O O O O Hf Hf Hf Hf O O O O O O O O Hf O Hf O O O Hf O O O O Hf O O O O Hf O Hf O O Hf O O O O Gd Gd O Be O Gd O Gd Be O O O Gd O O Gd", "tags": "1111011000111011111000110010011000100100011110010011110001100100001101111212212111112121222112222111121212112122121122111121122111221122222212221111111111111111111", "positions_angstrom": [[9.287, 8.6, 11.848], [8.913, 10.166, 11.922], [6.536, 7.655, 11.912], [2.293, 7.32, 9.578], [8.864, 7.868, 6.427], [10.171, 2.082, 11.969], [1.687, 5.973, 10.349], [5.533, 2.681, 6.765], [7.373, 4.471, 6.125], [2.384, 2.802, 8.98], [3.172, 9.404, 12.945], [9.308, 3.966, 10.415], [5.065, 4.903, 11.783], [10.433, 10.126, 8.655], [4.464, 10.044, 10.581], [8.793, 1.254, 9.864], [9.264, 8.099, 10.29], [3.246, 1.696, 9.77], [8.012, 7.462, 9.48], [9.747, 3.645, 5.476], [7.304, 3.575, 8.569], [9.928, 2.061, 5.856], [5.855, 6.228, 12.349], [2.699, 8.287, 15.557], [4.35, 5.27, 8.885], [6.373, 3.944, 7.275], [2.309, 8.454, 10.677], [0.784, 9.171, 7.643], [3.167, 4.187, 8.765], [2.022, 5.598, 11.9], [0.881, 4.396, 12.207], [6.188, 0.344, 5.746], [8.029, 0.079, 7.591], [1.421, 7.861, 8.329], [0.139, 3.394, 11.114], [2.064, 2.247, 7.517], [4.922, 0.519, 8.098], [6.018, 2.025, 11.922], [10.311, 8.581, 6.506], [8.949, 4.845, 6.257], [3.718, 6.763, 8.964], [4.036, 10.549, 15.083], [0.187, 8.389, 12.538], [8.527, 4.507, 9.118], [4.616, 0.857, 9.647], [1.906, 10.106, 6.96], [2.13, 1.106, 6.384], [8.872, 1.19, 11.484], [5.07, 1.144, 6.598], [5.334, 5.141, 7.616], [4.536, 9.92, 12.194], [5.664, 8.822, 12.599], [5.762, 1.785, 10.332], [7.909, 5.877, 9.663], [7.746, 10.481, 5.985], [3.649, 1.097, 5.8], [9.071, 6.394, 5.752], [5.229, 4.937, 10.191], [5.639, 3.524, 12.375], [9.815, 1.931, 7.485], [0.899, 1.515, 5.385], [5.183, 0.852, 12.716], [9.45, 4.824, 7.814], [9.256, 0.728, 8.424], [8.181, 7.773, 7.912], [7.981, 8.925, 5.546], [3.485, 4.912, 12.142], [7.598, 1.876, 12.178], [8.751, 1.072, 5.268], [2.827, 9.662, 14.62], [6.668, 7.942, 10.305], [1.104, 3.027, 9.905], [2.222, 7.035, 19.417], [7.449, 9.822, 22.662], [5.672, 8.176, 17.632], [9.199, 7.238, 21.563], [5.696, 1.987, 21.561], [3.942, 5.531, 18.938], [5.697, 7.236, 21.564], [6.375, 2.229, 15.353], [7.484, 5.665, 18.955], [9.204, 1.831, 19.47], [9.201, 3.188, 17.721], [3.911, 6.969, 17.492], [2.196, 11.117, 23.032], [9.301, 7.037, 19.409], [0.452, 5.83, 21.084], [2.222, 4.49, 19.061], [0.448, 9.825, 22.663], [2.197, 7.237, 21.568], [0.444, 11.079, 21.079], [2.146, 1.817, 19.317], [7.387, 2.209, 17.69], [3.945, 11.074, 21.077], [0.448, 4.573, 22.665], [7.448, 3.1, 21.273], [2.195, 3.423, 23.088], [5.702, 7.043, 19.418], [9.406, 8.278, 17.699], [5.65, 1.368, 19.533], [4.132, 9.474, 17.898], [9.199, 8.674, 23.09], [5.795, 7.966, 15.669], [5.697, 11.115, 23.034], [7.476, 0.712, 18.957], [0.448, 8.355, 21.273], [1.804, 5.629, 15.082], [9.106, 9.869, 18.896], [9.195, 11.116, 23.038], [3.838, 11.166, 18.95], [9.199, 1.987, 21.562], [3.948, 9.823, 22.661], [0.416, 10.915, 19.005], [2.197, 8.677, 23.091], [2.125, 9.809, 19.252], [7.543, 7.204, 17.608], [7.449, 11.073, 21.077], [3.947, 8.349, 21.276], [10.765, 1.766, 17.558], [9.212, 4.553, 19.22], [2.034, 6.897, 12.823], [5.782, 3.553, 16.779], [0.447, 3.107, 21.27], [2.227, 3.037, 17.395], [9.185, 2.823, 15.608], [7.448, 8.35, 21.274], [9.194, 5.865, 23.034], [2.29, 8.397, 17.839], [9.511, 5.818, 14.494], [1.662, 2.492, 15.572], [5.698, 3.423, 23.087], [3.944, 5.822, 21.081], [0.51, 5.632, 18.92], [8.299, 11.045, 14.954], [7.445, 5.824, 21.079], [3.946, 3.1, 21.274], [5.695, 5.864, 23.037], [3.946, 4.571, 22.664], [9.199, 3.424, 23.09], [2.195, 1.989, 21.559], [5.729, 4.533, 18.758], [5.698, 8.674, 23.088], [7.448, 4.571, 22.662], [2.197, 5.866, 23.044], [0.582, 7.098, 17.444], [0.404, 4.346, 17.266], [8.033, 7.765, 12.562], [3.853, 6.166, 15.391], [10.433, 0.726, 15.598], [3.767, 4.438, 17.002], [7.915, 2.012, 15.216], [6.711, 9.923, 17.572], [6.209, 10.43, 15.354], [9.118, 8.244, 15.757], [0.494, 7.455, 14.751], [1.758, 8.297, 12.087], [1.278, 10.022, 14.47], [7.725, 4.66, 17.109], [0.58, 9.624, 17.293], [7.64, 6.356, 15.452], [5.765, 5.021, 15.411], [4.027, 1.979, 17.458], [0.364, 4.104, 14.72]]}, "run_times": ["melt and quench of 2 cells with the learned potential PET-MAD, 64 runs (163 atoms): 2,070 to 7,181 s each on 4 vCPUs (AMD EPYC, Intel Xeon).", "r²SCAN relaxation in VASP, 127 runs (163 atoms): 736 to 7,932 s each on 16 vCPUs (AMD EPYC, Intel Xeon).", "HSE06 single point in VASP, 4 runs (163 atoms): 1,262 to 3,246 s each on 16 vCPUs (AMD EPYC)."]}